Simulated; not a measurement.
{"formula": "Na8Ga2O7", "space_group": "P2_1/c", "property": "point defect", "of": {"defect": "C on O's site", "site": ["O", "4e", 0.3971, 0.7021, 0.7175]}, "method": {"name": "r²SCAN supercell at one k-point, searched from several starting structures in PBEsol, corrected for its size, and set against HSE06's band edges", "program": "VASP 6.6.1, with our DFT code for the band edges and the permittivity, and pydefect 0.10.1 for the correction", "known_error": "Twenty-four acceptors' levels were 0.26 eV from measured ones on average, and mostly too deep; formation energies were 0.5 eV off for Schottky and Frenkel pairs, nearly all in halides, and a like calculation of neutral oxygen vacancies was 0.8 eV off."}, "notes": ["The remaining notes are on the crystal's structure and ground state.", "The gap in r²SCAN is typically 20 to 30% too narrow, by our tests."], "caution": "Some of these results are doubtful; see the notes after them.", "structure": {"cell": {"a": 8.611, "b": 10.914, "c": 9.969, "beta": 107.69}, "sites": [["Na", "4e", -0.0002, 0.2321, 0.1277], ["Na", "4e", 0.0687, 0.0281, 0.6434], ["Na", "4e", 0.1596, 0.5039, 0.4828], ["Na", "4e", 0.2132, 0.2502, 0.9294], ["Na", "4e", 0.2435, 0.5539, 0.7904], ["Na", "4e", 0.3824, 0.026, 0.5781], ["Na", "4e", 0.3946, 0.7402, 0.4679], ["Na", "4e", 0.4139, 0.0381, 0.8566], ["Ga", "4e", 0.1927, 0.7158, 0.154], ["Ga", "4e", 0.4068, 0.2026, 0.226], ["O", "4e", 0.0446, 0.6526, 0.6073], ["O", "4e", 0.1729, 0.616, 0.9976], ["O", "4e", 0.1784, 0.6184, 0.3013], ["O", "4e", 0.2503, 0.1757, 0.6834], ["O", "4e", 0.3979, 0.1115, 0.379], ["O", "4e", 0.394, 0.1106, 0.0675], ["O", "4e", 0.3971, 0.7021, 0.7175]], "relaxed_in": "r²SCAN", "starting_structure": "a measured one from the Crystallography Open Database"}, "values": {"stable_charges": null, "transition_levels": null, "formation_energy_with_fermi_level_at_valence_band_top_eV": null, "formation_energy_with_fermi_level_in_mid_gap_eV": null}, "ground_state": {"method": "r²SCAN", "program": "our DFT code", "energy_above_hull_meV_per_atom": 0, "magnetic_order": "none"}, "notes_on_the_results": {"notes": ["Charges from +4 to −2 were calculated, in a supercell of 68 atoms whose images lie 8.6 Å apart. There, at one mean-value k-point, away from Γ, VASP relaxed 26 defect structures with PBEsol, and then, with r²SCAN, the best at each charge that the defect held. A relaxation stops, often at its first step in the second functional, once it is predicted to gain under 4 meV more in the first or 8 meV in the second, and that gain is counted. One that runs out of steps may have up to 50 meV left. The size correction (after Kumagai and Oba) uses a static permittivity of 7.4 to 9.9 by axis. Of three sites it is on the one that is lowest at a charge of −2, by 0.45 and 0.98 eV in PBEsol. Its other charges were started only there, and on another site its levels may differ. Of the seven sites that O has, only three were calculated.", "The band edges are HSE06's, by our DFT code, 4.0 eV apart. Aligned by the mean electrostatic potential, HSE06's valence-band top lies 0.76 eV below r²SCAN's, and its conduction-band bottom 0.22 eV above r²SCAN's, whose gap is 3.00 eV with the supercell's settings. Unless it is said below, a deep level stays put while those edges move, so its depth changes by that edge's shift.", "The defect's levels aren't settled, since at a charge of +4 the whole cell rearranged. Started from the same rearrangement, the perfect supercell gains nothing that matters in PBEsol, so the rearrangement is the defect's own, and reaches too far for this cell.", "The study goes on without counting those runs of the defect, so none of the numbers below is settled. That leaves no calculated state at a charge of +4, though one there may be stable. It may lie far lower, so any formation energy below may be far too high, and any charge beyond those that were calculated is a guess. As the Fermi level rises through the gap, the defect's charge goes from +3 to +2, then +1, then 0, then −1. (+3/+2) lies 0.30 eV above the valence-band top and 3.68 eV below the conduction-band bottom. (+2/+1) lies 1.51 eV above the valence-band top and 2.47 eV below the conduction-band bottom. (+1/0) lies 2.42 eV above the valence-band top and 1.56 eV below the conduction-band bottom. (0/−1) lies 3.01 eV above the valence-band top and 0.97 eV below the conduction-band bottom.", "At a charge of −1, with one unpaired electron and 75% of the atoms' spin on one C, it has 2 Ga at 1.97 Å and 6 Na at 2.46 to 2.81 Å, where O had 2 Ga at 1.91 Å and 4 Na at 2.34 to 2.67 Å. At a charge of 0, with two unpaired electrons and 73% of the atoms' spin on one C, it has 2 Ga at 1.98 Å and 4 Na at 2.54 to 2.80 Å, where O had 2 Ga at 1.91 Å and 4 Na at 2.34 to 2.67 Å. At a charge of +1, with one unpaired electron and 70% of the atoms' spin on one C and one O, it has 1 O at 1.22 Å and 1 Na at 2.37 Å, where O had 2 Ga at 1.91 Å and 4 Na at 2.34 to 2.67 Å (of which 3 Na are now 3.95 to 4.18 Å away and 2 Ga are now 2.26 to 4.60 Å away), and lies 2.8 Å off the site, and one O atom has moved 0.9 Å away from the defect's site. At a charge of +2, it has 1 O at 1.17 Å and 1 Na at 2.38 Å, where O had 2 Ga at 1.91 Å and 4 Na at 2.34 to 2.67 Å (of which 3 Na are now 4.07 Å away and 2 Ga are now 2.45 to 4.86 Å away), and lies 2.9 Å off the site, and one O atom has moved 0.9 Å away from the defect's site. At a charge of +3, with one unpaired electron and 93% of the atoms' spin on one C, three O and one Ga, it has 1 O at 1.18 Å and 1 Na at 2.39 Å, where O had 2 Ga at 1.91 Å and 4 Na at 2.34 to 2.67 Å (of which 3 Na are now 3.89 to 4.20 Å away and 2 Ga are now 2.29 to 4.90 Å away), and lies 2.8 Å off the site, and one O atom has moved 0.9 Å away from the defect's site.", "Formation energy, not settled: 3.18 eV with the Fermi level in mid-gap (−0.62 eV at the valence-band top and 2.64 eV at the conduction-band bottom), under the conditions of growth that favour the defect most, with chemical potentials, counted from the elements at 0 K, of 0.00 eV for C and −4.18 eV for O, in equilibrium with elemental Na, solid NaC₆₄ from the Materials Project and solid NaGa (structure by analogy). Where the energy is below zero, the defect would form until it had moved the Fermi level.", "At a charge of 0 the defect can capture a hole from the valence-band top, which frees 2.42 eV. Its luminescence isn't settled, since its levels aren't, so these numbers are only for information. The atoms then rearrange, by 12.8 amu^½ Å in mass-weighted distance, and give 2.15 eV to phonons, so the emission peaks at 0.27 eV. Of that relaxation, 0.38 eV is the correction for the cell's size, mostly for the ions' polarisation beyond it. The motion and its forces are only those within the cell. An atom moves by 1.5 Å or more, so that distance is too long if a like site lies nearer. By the forces that set off that motion, the phonons' mean energy is 22 meV, and so the Huang–Rhys factor is 98. That makes the band 0.51 eV wide at half its height in the cold, and 0.81 eV at 300 K. The two states' parabolas cross 0.01 eV up, which is the classical barrier to capture without light. Any error in HSE06's gap passes into these energies.", "At a charge of +4 at least one starting structure didn't settle, or rearranged the whole cell, and is left out.", "These further numbers aren't settled. A state at a charge of +4 isn't counted, since the whole cell rearranged. If it is counted, then by r²SCAN's own states, at +4, +3, +2, +1, 0, −1 and −2, (+4/+1) lies 1.76 eV above the valence-band top.", "Each charge's spin was chosen at a k-point that splits degenerate levels, and in PBEsol unless another came close there, so a higher one may be the true one. At a charge of +1, +2 and +3 it has moved so far that it is really an interstitial beside a vacancy. Only the nearest neighbours are listed, so longer bonds may be left out."]}, "run_times": {"this_property": ["Our DFT code, r²SCAN single point (68 atoms, 12 k-points): 8 s on 16 vCPUs (AMD EPYC).", "Our DFT code, HSE06 single point with band energies (68 atoms, 12 k-points, bands at 1 k-point): 4.1 min on 32 vCPUs (AMD EPYC).", "Our DFT code, r²SCAN single point with band energies (68 atoms, 24 k-points, bands at 4 k-points): 17 s on 16 vCPUs (AMD EPYC).", "Our DFT code, r²SCAN DFPT Γ-point phonons, permittivity and Born charges with their ground state (68 atoms, 12 k-points, further k-points of its own for the field's response): 6.3 min on 16 vCPUs (AMD EPYC).", "pydefect, finite-size charge corrections, 29 runs: 1 to 4 s each on 4 vCPUs (AMD EPYC), summing to 63 s.", "Its runs, timed or not, include those on the perfect crystal, and any on an element, but not those behind its hull of competing phases."]}}